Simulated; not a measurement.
{"formula": "Ba2Ag(PO4)2", "space_group": "C2/m", "property": "refractive index and optical absorption", "method": {"name": "r²SCAN by independent particles, moved to HSE06's gap, without excitons, local fields, phonons or spin–orbit coupling", "program": "dft", "known_error": "We have no test on magnets, and in our tests on 54 other crystals with direct gaps over 1.2 eV, it missed the refractive index measured below the gap by 3% on average."}, "notes": ["The onsets share the error of HSE06's gap. We have no test on such magnets, and in our tests on 44 magnetic insulators of 3d metals HSE06 missed the measured gap by 0.7 eV on average.", "The remaining notes are on the crystal's structure and ground state.", "r²SCAN can choose the wrong magnetic order, or give one to a crystal that really has none."], "caution": "Some of these results are doubtful; see the notes after them.", "structure": {"cell": {"a": 12.289, "b": 5.302, "c": 6.878, "beta": 104.54}, "sites": [["Ag", "2a", 0, 0, 0], ["Ba", "4i", 0.3281, 0, 0.2878], ["P", "4i", 0.3589, 0, 0.7936], ["O", "4i", 0.242, 0, 0.6457], ["O", "4i", 0.4514, 0, 0.6829], ["O", "8j", 0.1348, 0.2649, 0.067]], "relaxed_in": "r²SCAN", "starting_structure": "a calculated one, made by putting other elements into a structure from the Materials Project or the Crystallography Open Database and relaxing it with the learned potential PET-OMat"}, "values": {"refractive_index_at_long_wavelengths": 1.82, "electronic_permittivity": 3.3, "refractive_index_at_589_nm": 2.22, "refractive_index_at_589_nm_by_polarisation": {"at 12° from c": 1.67, "at 27° from a": 1.91, "along b": 2.89}, "birefringence_at_long_wavelengths": 0.357, "birefringence_at_589_nm": 1.224, "abbe_number": null, "onset_of_direct_absorption_at_1_per_μm_eV": 2.29, "onset_above_band_gap_eV": 0.08, "onset_of_direct_absorption_at_10_per_μm_eV": 2.29, "direct_absorption_at_589_nm_per_μm": 0, "efficiency_of_an_ideal_solar_cell_0.5_μm_thick_by_direct_absorption_percent": 8.6}, "ground_state": {"method": "r²SCAN", "program": "dft", "energy_above_hull_meV_per_atom": 0, "magnetic_order": "antiferromagnetic"}, "notes_on_the_results": {"notes": ["Every transition is moved up by 1.37 eV, which makes the least direct gap 2.29 eV, as in HSE06. The band gap in HSE06 is 2.21 eV, and without phonons nothing is absorbed between the two.", "The transition across r²SCAN's least direct gap is weak: its Kane energy 2|p|²/m is 0.29 eV, as a mean over polarisations. No transition at that point up to 3.0 eV higher has a mean Kane energy of 1 eV. But absorption is strong just above that gap, so the transition across the least direct gap doesn't describe the edge.", "Some polarisation reaches 1 per μm at 2.29 eV, but from 2.64 to 3.06 eV none does, and only at 3.33 eV do they all. The first polarisation lies at 3° from b and the last at 20° from c, 86° apart. In between, the strongest absorption falls back to 0.00 per μm, at 2.69 eV.", "Up to 9 eV, the mean ε₂, smoothed, has peaks of 2.5 at 3.5 eV, 1.0 at 4.7 eV and 0.85 at 5.4 eV.", "The mean index doesn't rise from 656 nm to 486, where it is 2.02 and 1.19, so it has no Abbe number.", "Sunlight (AM1.5G) offers 10.5 mA/cm² above the band gap of 2.21 eV, of which a film 500 nm thick on a mirror, with no reflection at its front, absorbs 5.0 by direct transitions. With only the radiative loss of a perfect absorber with that gap, a film's efficiency would be 8.6%. That is as uncertain as the absorption near the edge.", "The shift exceeds the gap that it corrects, so the strength of the absorption near the edge is uncertain. Where that absorption is strong, the index is uncertain too, even at long wavelengths. In a magnet one shift for all transitions is crude, and those within an ion's own shell, which colour many such crystals, are missing. Local fields, which are strong in a molecule or a molecular ion, would lower the index most along its bonds, and can halve the birefringence.", "A weaker band lies below the main absorption, and the onset at 1 per μm may be either's.", "The remaining notes are on the crystal's structure and ground state.", "Without a U, the gap in r²SCAN of a compound with moments on an open d shell can be several times too narrow."]}, "run_times": {"this_property": ["HSE06 single point with band energies (26 atoms, 18 k-points, bands at 6 k-points, spin-polarised): 62 s on 16 vCPUs (AMD EPYC).", "r²SCAN single point with independent-particle optics, 2 runs (26 atoms, 108 k-points, spin-polarised): 85 s (1 k-point for the optics, 55 empty bands) and 33 min (108 empty bands) on 16 vCPUs (AMD EPYC).", "Together these used 9.5 vCPU-hours."]}}